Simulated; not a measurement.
{"formula": "Nb2S9", "space_group": "P-1", "property": "point defect", "of": {"defect": "interstitial H"}, "method": {"name": "HSE06 supercell at one k-point, with the atoms held where r²SCAN+rVV10 left them after a search in PBEsol, and corrected for its size", "program": "VASP 6.6.1, with our DFT code for the band gap and the permittivities, and pydefect 0.10.1 for the correction"}, "notes": ["Charges from +1 to −1 were calculated, in a supercell of 66 atoms whose images lie 11.2 Å apart. There, at one mean-value k-point, away from Γ, VASP relaxed 14 defect structures with PBEsol, and then, with r²SCAN+rVV10, the best at each charge that the defect held. A relaxation stops, often at its first step in the second functional, once it is predicted to gain under 4 meV more in the first or 8 meV in the second, and that gain is counted. One that runs out of steps may have up to 50 meV left. The size correction (after Kumagai and Oba) uses a static permittivity of 5.3 to 9.1 by axis.", "Only its likeliest places were calculated, so a lower one may have been missed. Only the nearest neighbours are listed, so longer bonds may be left out.", "The remaining notes are on the crystal's structure and ground state.", "The gap in r²SCAN+rVV10 is typically 20 to 30% too narrow, by our tests."], "caution": "Some of these results are doubtful; see the notes after them.", "values": {"host_band_gap_eV": 2.04, "stable_charges": [1, 0, -1], "transition_levels": [{"charges": "+1/0", "above_valence_band_eV": 0.54, "below_conduction_band_eV": 1.5}, {"charges": "0/-1", "above_valence_band_eV": 0.65, "below_conduction_band_eV": 1.4}]}, "structure": {"cell": {"a": 7.793, "b": 8.143, "c": 7.886, "alpha": 98.66, "beta": 91.12, "gamma": 94.31}, "sites": [["Nb", "2i", 0.0921, 0.1371, 0.1006], ["Nb", "2i", 0.4133, 0.3958, 0.3591], ["S", "2i", 0.0087, 0.5847, 0.7934], ["S", "2i", 0.0323, 0.8592, 0.1928], ["S", "2i", 0.0916, 0.3104, 0.4102], ["S", "2i", 0.1781, 0.0031, 0.8114], ["S", "2i", 0.2301, 0.4304, 0.084], ["S", "2i", 0.3503, 0.6933, 0.4632], ["S", "2i", 0.3978, 0.0927, 0.2061], ["S", "2i", 0.4258, 0.3343, 0.6635], ["S", "2i", 0.4398, 0.7371, 0.8947]], "relaxed_in": "r²SCAN+rVV10", "starting_structure": "a guess, made by putting other elements into another crystal's structure, and relaxing or resizing it with learned potentials"}, "ground_state": {"method": "r²SCAN+rVV10", "program": "our DFT code", "energy_above_hull_meV_per_atom": 26, "magnetic_order": "none"}, "notes_on_the_results": {"notes": ["VASP then ran HSE06 on three of the defect's structures and on the perfect cell, with the atoms held. Those are the states that were stable in r²SCAN or might become so, and the hybrid hasn't tested any other charge. The valence-band top is the perfect cell's highest level, moved by r²SCAN's step from its k-point to the true top, and the gap of 2.0 eV is HSE06's by our DFT code.", "As the Fermi level rises through the gap, the defect's charge goes from +1 to 0, then −1. (+1/0) lies 0.54 eV above the valence-band top and 1.50 eV below the conduction-band bottom. (0/−1) lies 0.65 eV above the valence-band top and 1.40 eV below the conduction-band bottom.", "Counting from the valence-band top, the study from r²SCAN+rVV10's energies, in the same gap, has (+1/0) at 0.31 eV; (0/−1) at 0.70 eV.", "At a charge of +1, it has 1 S at 1.43 Å, and one S atom has moved 0.8 Å away from it. At a charge of 0, with one unpaired electron and 81% of the atoms' spin on two Nb, it has 1 S at 1.35 Å. At a charge of −1, it has 1 S at 1.36 Å, and one S atom has moved 0.7 Å away from it.", "The charge 0 is stable by only 0.05 eV, which is within this method's error, so it may not be stable at all."], "on_the_method": {"known_error": "This sort of defect wasn't checked systematically, but donors' levels deeper than 0.1 eV were 0.3 eV from measured ones on average, and anion vacancies' 0.5 eV."}}, "run_times": {"this_property": ["Our DFT code, r²SCAN single point (22 atoms, 3×3×3 k-mesh): 8 s on 4 vCPUs (AMD EPYC).", "Our DFT code, r²SCAN single point (22 atoms, 90 k-points): 12 s on 16 vCPUs (AMD EPYC).", "Our DFT code, r²SCAN single point with band energies, 3 runs (22 atoms, 3×3×3 k-mesh): from 7 s (bands at 15 k-points) to 18 s (bands at 107 k-points) on 16 vCPUs (AMD EPYC), summing to 35 s.", "Our DFT code, HSE06 single point with band energies (22 atoms, 36 k-points, bands at 3 k-points): 4.4 min on 32 vCPUs (AMD EPYC).", "Our DFT code, r²SCAN single point with band energies (22 atoms, 48 k-points, bands at 4 k-points): 10 s on 16 vCPUs (AMD EPYC).", "Our DFT code, r²SCAN DFPT Γ-point phonons, permittivity and Born charges with their ground state (22 atoms, 48 k-points, further k-points of its own for the field's response): 2.6 min on 16 vCPUs (AMD EPYC).", "pydefect, finite-size charge corrections, 16 runs: 2 to 4 s each on 4 vCPUs (AMD EPYC), summing to 49 s.", "Its runs, timed or not, include those on the perfect crystal, and the semilocal search for the defect's structures."]}}